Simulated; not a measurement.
{"formula": "Cu2IrO6", "space_group": "Pnnm", "property": "optical response and colour of a metal", "method": {"name": "r²SCAN", "program": "dft", "known_error": "In our tests on 21 metals, its reflectance near 633 nm missed the measured one by 4 percentage points in the median, but by 19 to 28 in copper, TiN and AuAl₂, and in an earlier test by 38 in VN."}, "notes": ["The spectrum is that of independent particles, without local fields or spin–orbit coupling. The free electrons' damping isn't calculated, but taken as 0.1 eV. The transitions between bands are smeared by 0.1 eV, and their lifetimes, which would smooth peaks and dips, are left out.", "A reflectance is a flat surface's at normal incidence, and the colour is that of its mirror reflection in daylight. They and ε are means over polarisations. The film is free-standing and has that mean ε, and the sunlight is AM1.5G. The sphere is far smaller than the wavelength, and a value for a range is a mean over photon energy. The dip is the lowest clear local minimum from 390 to 750 nm, and its place is only rough.", "r²SCAN puts the filled d bands of Cu too high, so any transitions from them begin too low, in a true metal by some tenths of an eV. Correlation, which makes the electrons of a narrow d band heavier, is left out, so the real plasma energies are probably lower.", "The lowest plasmon is taken as the first energy at which ε₁ rises through zero with an ε₂ under 2, or under 5 if that zero is sharp. The strongest peak of energy loss can lie far higher.", "The remaining notes are on the crystal's structure and ground state.", "r²SCAN binds monovalent Cu in oxides too weakly against divalent Cu and the metal, by about 0.1 eV for each Cu atom in our test against measurement. So it makes Cu₂O unstable against CuO and Cu, though the real one is stable."], "caution": "The crystal's structure or ground state is in some doubt; see the notes after the results.", "structure": {"cell": {"a": 4.377, "b": 5.331, "c": 8.04}, "sites": [["Cu", "4e", 0, 0, 0.1823], ["Ir", "2c", 0, 0.5, 0], ["O", "4g", 0.2032, 0.1645, 0], ["O", "8h", 0.2446, 0.6491, 0.164]], "relaxed_in": "r²SCAN", "starting_structure": "a calculated one from the Alexandria database"}, "values": {"unscreened_plasma_energy_of_free_electrons_eV": 1.87, "least_unscreened_plasma_energy_over_polarisations_eV": 1.33, "polarisation_of_plasmon_and_onset": "along b", "lowest_plasmon_eV": 6.74, "interband_onset_eV": null, "reflectance_percent": {"450 nm": 56, "550 nm": 56, "633 nm": 58, "650 nm": 57}, "permittivity_at_633_nm": {"ε1": -4.9, "ε2": 20}, "dip_in_reflectance": {"wavelength_nm": 720, "reflectance_percent": 51}, "interband_ε2": {"0.5 eV": 30, "0.75 eV": 26, "1 eV": 34, "1.25 eV": 29, "1.5 eV": 21, "2 eV": 18, "3 eV": 4.7, "5 eV": 2.3}, "plasmonic_quality_−ε1/ε2_at_633_nm": 0.25, "colour_CIELAB": {"L*": 80, "a*": -1, "b*": 1, "C*": 2}, "sunlight_absorbed_by_an_opaque_piece_percent": 45, "daylight_through_a_10_nm_film_percent": 30, "width_of_hyperbolic_range_eV": 0.0, "absorption_of_a_small_sphere_in_water_um2_per_um3": {"400 to 700 nm": 30, "700 to 1350 nm": 5.8}, "mean_interband_ε2_from_800_to_2500_nm": 29}, "ground_state": {"method": "r²SCAN", "program": "dft", "energy_above_hull_meV_per_atom": 118, "magnetic_order": "none"}, "notes_on_the_results": {"notes": ["The free electrons' plasma energy is 1.87 eV (1.3 along a, 2.4 along b and 1.7 along c). The plasmon is given for light polarised along b, where the crystal conducts best. That polarisation's ε₁ first rises through zero at 0.53 eV, but with an ε₂ of 32 that is too damped to count as a plasmon. The lowest zero that is sharp, or has little loss, is the plasmon at 6.74 eV. By axis, the lowest plasmons are: none under 8 eV (a zero at 0.20 eV is too damped) along a, 6.74 eV (a zero at 0.53 eV is too damped) along b and none under 8 eV (a zero at 0.18 eV is too damped) along c.", "Up to 8 eV, the mean ε₂ of the transitions between bands has local peaks of 34 at 1.0 eV, 5.0 at 6.2 eV and 4.1 at 7.8 eV. For light polarised along b, the ε₂ of the transitions between bands is already over 1 at 0.3 eV, the lowest energy that is looked at, so no onset is given. A clear window, in which it stays under 1 just above the plasmon, is looked for only where the plasmon lies under 5 eV.", "At 633 nm, by axis, ε is −0.45 + 17i along a, −7.0 + 16i along b and −7.2 + 26i along c. Depending on the polarisation, it reflects 52% along a, 60% along b and 63% along c, a contrast of 12 points by the unrounded values.", "Between 0.5 and 5 eV, a small sphere of it in water absorbs with its most prominent peak at 3.89 eV, where its cross-section for each volume is 78 μm² per μm³ and ε is −3.0 + 3.7i for the polarisation that absorbs most. The sphere's plasmon needs ε₁ near −3.5 and a small ε₂.", "From 3.52 eV to 5.22 eV, ε₁ is negative for one polarisation and positive for another, and that is the widest of several such stretches. But to count as hyperbolic it has to be larger in size than ε₂ in both, and no such range is 0.05 eV wide. Within that stretch it comes nearest at 3.93 eV, where ε is −1.3 + 3.0i along a, 1.2 + 1.7i along b and −2.5 + 3.5i along c.", "The remaining notes are on the crystal's structure and ground state.", "By the formula's charges, there are holes on its Cu or its anions, which r²SCAN may spread too far. So the real crystal may have moments or a gap, as most other salts with such holes do in our calculations."]}, "run_times": {"this_property": ["r²SCAN single point with independent-particle optics (18 atoms, 300 k-points, 75-point k-mesh for the optics, 165 bands, k·p interpolation between the k-points): 1.8 min on 4 vCPUs (AMD EPYC)."]}}